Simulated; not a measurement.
{"molecule": "TiEtCl3", "what": "The cross section and rate for the ionisation of trichloro(ethyl)titanium by electrons, with its polarisability, in the gas", "formula": "C2H5Cl3Ti", "ligands": {"Et": "ethyl"}, "about": "Each species is calculated as one molecule in vacuum, in its lowest form found. Molecules are chosen to fill series, and some have never been made.", "series": ["The ions of MEtCl3, in the gas", "The ions of TiCl3X, in the gas", "The ions of TiEt₄₋ₙClₙ, in the gas", "The ions of TiEtClₙ, in the gas"], "method": {"structure": "The lowest form found of the neutral, a singlet, from starts that the learned potential OrbMol-v2 proposed. It was relaxed in ωB97X-D3(BJ), in PySCF.", "cross_section": "The binary-encounter-Bethe (BEB) model of Kim and Rudd (Phys. Rev. A 50, 3954), a formula with no fitted constant, on the binding and kinetic energies of Hartree–Fock orbitals from PySCF 2.15.1. Those are in def2-TZVP. The level with the largest share (98%) of the orbital that ωB97X-D3(BJ)'s ion lacks is moved to ωB97M-V's vertical ionisation energy, as is any that lies above that, and the others keep Hartree–Fock's energies, which are often too deep. The rates depend strongly on those levels, so they're rougher than the peak. It's the total over all the ions that a collision gives, but leaves out excitation followed by autoionisation. Orbitals of like energies are listed together. Atoms beyond Ne have that basis uncontracted, and SBKJC core potentials, after Huo and Kim (Chem. Phys. Lett. 319, 576). Ionisation from those cores is left out.", "on_G₀W₀'s_levels": "The same sum, on ωB97X-D3(BJ)'s orbitals in that basis, with their binding energies from PySCF's G₀W₀ (density-fitted, by analytic continuation), and with no level moved. Each estimates a band of the photoelectron spectrum, without spin–orbit coupling, though beyond about 20 eV a real band often breaks up into satellites. Levels that DFT puts deeper than 40 eV only keep DFT's energies, and are marked so. A level's make-up is Löwdin's, in the free atoms' orbitals.", "dipole_and_polarisability": "ωB97M-V without its VV10 term, in PySCF, with all electrons in x2c-TZVPPall and diffuse functions. The polarisability is the electronic part alone, from the dipole in small static fields."}, "checks_against_measurements": ["On 1 measured peak cross section of a transition metal's compound, BEB on Hartree–Fock's levels is off by 0.30 Å² (2.0%), but that is too few to judge. BEB on G₀W₀'s levels is off by 9.7%.", "The rates, and the cross sections away from the peak, aren't checked.", "On 23 measured first photoelectron bands of transition metals' compounds (mostly closed shells), G₀W₀ is off by a mean of 0.25 eV (2.6%) and at most 0.7 eV, which passes the limit of 5% that was set beforehand. Their deeper levels aren't checked.", "On 16 measured polarisabilities (of hydrides, halides, three metallocenes and OsO4), ωB97M-V is off by a mean of 0.31 Å³ (3.6%), which passes the limit of 6% that was set beforehand, as do its trends. It had no case like this one, so this counts as unchecked."], "vertical_ionisation_energy_eV": {"ωB97M-V": 10.16, "PBE0-D3(BJ)": 9.94, "r²SCAN-D4": 9.73, "B2GP-PLYP-D3(BJ)": 9.97, "CCSD(T)": 10.11}, "Hartree–Fock_orbitals_[binding_eV,kinetic_eV,electrons]": [[11.7, 47.0, 2, "moved to the ionisation energy"], [12.4, 24.0, 2], [12.9, 23.9, 4], [13.5, 23.6, 6], [14.3, 30.1, 6], [14.8, 28.2, 2], [15.1, 30.5, 2], [16.5, 26.4, 2], [17.4, 24.2, 2], [23.5, 34.6, 2], [28.4, 35.2, 2], [29.5, 16.1, 6], [53.7, 66.2, 6], [84.2, 37.6, 2], [306.1, 435.9, 4]], "BEB_cross_section_Å²": {"12 eV": 0.187, "15 eV": 1.52, "20 eV": 5.71, "30 eV": 11.4, "50 eV": 16.1, "70 eV": 17.2, "100 eV": 16.7, "200 eV": 13.2, "500 eV": 7.74, "1000 eV": 4.68}, "its_peak": {"eV": 74, "Å²": 17.2}, "BEB_rate_coefficient_for_Maxwellian_electrons_m³_per_s": {"kT = 2 eV": {"value": 2.3e-16, "with_the_methods'_highest_and_lowest_ionisation_energies": [2.3e-16, 2.5e-16]}, "kT = 3 eV": {"value": 2.4e-15, "with_the_methods'_highest_and_lowest_ionisation_energies": [2.4e-15, 2.5e-15]}, "kT = 5 eV": {"value": 1.9e-14, "with_the_methods'_highest_and_lowest_ionisation_energies": [1.9e-14, 2e-14]}, "kT = 10 eV": {"value": 1.1e-13, "with_the_methods'_highest_and_lowest_ionisation_energies": [1.1e-13, 1.1e-13]}}, "on_G₀W₀'s_levels": {"G₀W₀_levels_[binding_eV,kinetic_eV,electrons,make-up]": [[10.4, 49.7, 2, "53% C 2p, 22% Ti 3d"], [11.6, 24.4, 2, "100% Cl 3p"], [12.0, 24.6, 4, "92% Cl 3p"], [12.5, 25.1, 4, "88% Cl 3p"], [12.6, 25.4, 2, "83% Cl 3p"], [13.2, 29.5, 2, "36% C 2p, 31% H 1s"], [13.2, 33.8, 4, "68% Cl 3p"], [13.5, 29.3, 2, "74% Cl 3p"], [13.9, 31.0, 2, "62% C 2p"], [15.2, 26.8, 2, "65% C 2p, 26% H 1s"], [16.0, 24.7, 2, "62% C 2p, 29% H 1s"], [20.7, 35.4, 2, "39% C 2s, 36% H 1s"], [24.5, 36.0, 2, "60% C 2s, 28% H 1s"], [24.6, 16.3, 6, "90% Cl 3s"], [46.2, 65.2, 6, "98% Ti 3p", "DFT's"], [71.5, 37.0, 2, "97% Ti 3s", "DFT's"], [280.0, 435.5, 4, "99% C 1s", "DFT's"]], "BEB_cross_section_Å²": {"12 eV": 0.18, "15 eV": 2.52, "20 eV": 7.3, "30 eV": 13.7, "50 eV": 18.6, "70 eV": 19.6, "100 eV": 18.9, "200 eV": 14.8, "500 eV": 8.58, "1000 eV": 5.17}, "its_peak": {"eV": 71, "Å²": 19.6}, "BEB_rate_coefficient_for_Maxwellian_electrons_m³_per_s": {"kT = 2 eV": 3.3e-16, "kT = 3 eV": 3.3e-15, "kT = 5 eV": 2.5e-14, "kT = 10 eV": 1.3e-13}, "agreement": "Its first level, at 10.43 eV, is 3% above ωB97M-V's vertical ionisation energy. Its peak is 14% above that on Hartree–Fock's levels, and its rate at kT = 3 eV is 38% above theirs."}, "in_ωB97M-V": {"dipole_moment_D": 2.11, "mean_polarisability_Å³": 15.7}, "atoms_in_ωB97X-D3(BJ)_Å": "Ti 0.000 0.000 0.000; C -2.272 -1.367 -1.307; C -0.903 -0.773 -1.624; H -2.731 -1.776 -2.212; H -2.197 -2.176 -0.578; H -2.950 -0.612 -0.904; H -0.953 0.058 -2.336; H -0.194 -1.516 -2.008; Cl 0.233 -1.701 1.345; Cl -1.379 1.538 0.701; Cl 1.884 0.785 -0.765", "run_times": ["ωB97X-D3(BJ) relaxations of a neutral species, with its vibrations, and its single points in four functionals and with spin–orbit coupling, and its ions at that structure, its Hartree–Fock orbitals and its dipole in small fields, in PySCF (11 atoms): 920 s on 8 vCPUs (AMD EPYC).", "ωB97X-D3(BJ) single points of a neutral and its cation, with the neutral's Hartree–Fock orbitals and G0W0 levels, in PySCF (11 atoms): 136 s on 4 vCPUs (Intel Xeon)."]}